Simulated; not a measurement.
{"property": "migration barrier, by several methods", "host": "ZnTe", "host_structure": "zinc-blende", "defect": "interstitial Ca", "charge": 2, "unpaired_electrons": 0, "definition": "The highest point of the lowest path that was found on which the guest can travel without end in at least one direction, counted from the defect's lowest form (a form is a relaxed local minimum), at a fixed charge and spin. As for diffusion in equilibrium, the path needn't pass through that form, though a guest that starts there has to get out of it first. The guest may take a host atom's site while that atom stays beside it (within 3.3 Å for the lowest form, unless the path has a lower one, and about 4.7 Å on the way, or 0.3 Å more in the larger cell). It leaves out the energy to form the defect, and any trapping at others. That path is r²SCAN's, for travel in all three dimensions. Only this charge was tried. It needn't be the stable one at a given Fermi level.", "in_every_method": "The structures are r²SCAN's, in fixed supercells on the host's r²SCAN lattice, and the other methods' values are at those. A method shares the doubts of those that it builds on. There is no zero-point, thermal or spin–orbit term, and the two functionals have no added dispersion term. The values are for supercells with no spin polarisation, and a state with opposite moments on two parts of the defect can be lower. A charged cell has a uniform background, and no correction, which would nearly cancel in a barrier.", "check_against_measurements": "Only the two functionals were set against measurements of anything like this defect. The search can miss a lower form or path, which no later method would mend, and a measured barrier can include trapping or be along a harder direction.", "methods": [{"method": "r²SCAN", "program": "dft", "how": "Plane-wave PAW DFT, on the host's r²SCAN lattice, with the supercell fixed and all atoms free. Forms were relaxed from many starts and joined by climbing-image elastic bands, in r²SCAN at 420 eV, in 64 sites with 2×2×2 k-points. The search then went on from its low forms and hops in 128 sites with one mean-value k-point. In all it took 42 relaxations and 15 bands in r²SCAN. r²SCAN's barrier is from single points on the deciding structures, at 520 eV with 2×2×2 k-points. Those runs were made earlier, and aren't among the times below.", "known_error": "It missed 10 loosely measured barriers of interstitials, most in nitrides, by 0.43 eV on average (at worst 1.15 too low).", "barrier_eV": 1.37}, {"method": "HSE06", "program": "dft", "how": "r²SCAN's value, plus the change from r²SCAN to HSE06 in self-consistent single points, in 64 sites at 520 eV with 2×2×2 k-points.", "known_error": "With its own structures it did about as well as r²SCAN on those.", "barrier_eV": 1.39}, {"method": "RPA+ on r²SCAN's orbitals", "program": "dft", "how": "r²SCAN's value, plus the change from r²SCAN to exact exchange with random-phase correlation and a local short-range correction, evaluated once on r²SCAN's orbitals. That is for the whole cell of 64 sites at 500 eV, without the cores' correlation, at the one k-point (½, ½, 0).", "known_error": "It wasn't checked on this sort of defect, and was no nearer than r²SCAN to other guests' measured barriers. Another k-point moved its change by up to 0.24 eV in a test with a small gap, and by 0.03 or less in four others.", "barrier_eV": 1.37, "each_run_with_its_scf": ["43.6 minutes on 32 vCPUs, with 30 GiB", "53.1 minutes on 32 vCPUs, with 30 GiB"]}, {"method": "RPA+ on HSE06's orbitals", "program": "dft", "how": "HSE06's value, plus the change from HSE06 to exact exchange with random-phase correlation and a local short-range correction, evaluated once on HSE06's orbitals. That is for the whole cell of 64 sites at 500 eV, without the cores' correlation, at the one k-point (½, ½, 0).", "known_error": "It wasn't checked on this sort of defect, and was no nearer than r²SCAN to other guests' measured barriers. Other k-points moved its change by up to 0.05 eV in five hops in Si and Ge.", "barrier_eV": 1.37, "each_run_with_its_scf": ["57.3 minutes on 32 vCPUs, with 38 GiB", "51.8 minutes on 32 vCPUs, with 38 GiB"]}, {"method": "CCSD(T) embedded in RPA+", "program": "dft", "how": "The value in RPA+ on HSE06's orbitals, plus the change when coupled cluster with singles, doubles and perturbative triples replaces it for a region around the defect, in the same cell and at the same k-point. It keeps about 8 to 11 virtual natural orbitals for each occupied one, with an MP2 correction for more. The rest of the crystal stays in RPA+.", "known_error": "It wasn't checked on this sort of defect, and was no nearer than r²SCAN to other guests' measured barriers. A larger region or more virtual orbitals moved it by up to 0.03 eV in five simple closed-shell hops.", "why_null": "It wasn't run, since a region of whole shells, with all the nearest neighbours of the atoms that change, would have over about 48 occupied orbitals, the limit that was set for these machines' memory.", "barrier_eV": null}], "structures": {"about": "r²SCAN's places in the smaller cell, in Å, of the atoms near the change, at the minimum and then at the saddle, where like atoms are paired by nearness. The saddle needn't lie beside the minimum, so the arrows needn't show a single hop, and an atom's periodic image may be nearer to the guest than the place that is shown.", "unit_cell_ang": [[6.114, 0.0, 0.0], [0.0, 6.114, 0.0], [0.0, 0.0, 6.114]], "supercell_ang": [[0.0, 0.0, 12.228], [12.228, 0.0, 0.0], [0.0, 12.228, 0.0]], "atoms": ["Ca 0.00 0.00 0.00 → 0.95 0.68 1.01", "Zn 1.69 -1.69 1.67 → 2.23 -2.09 1.04", "Te 3.14 -3.14 3.15 → 3.16 -3.12 3.14", "Te 0.00 -3.10 0.00 → 0.04 -3.01 0.01", "Te 3.09 0.00 0.00 → 3.40 -0.06 -0.27", "Te 0.00 0.00 3.09 → -0.30 -0.01 3.42", "Te 0.00 3.09 0.00 → -0.11 3.15 -0.05", "Zn -1.69 -1.68 -1.68 → -1.52 -1.47 -1.53", "Zn 1.68 1.69 -1.69 → 1.51 1.73 -1.80", "Zn -1.68 1.68 1.70 → -1.82 1.55 1.80", "Te -3.09 0.00 0.00 → -3.05 0.02 0.04", "Te 0.00 0.00 -3.09 → 0.02 0.01 -3.08"]}, "run_times": ["r²SCAN single point, in the DFT code, 2 runs (65 atoms): 37 to 38 s each on 16 vCPUs (AMD EPYC).", "HSE06 single point, in the DFT code, 2 runs (65 atoms): 218 to 286 s each on 16 vCPUs (AMD EPYC).", "RPA+ single point on r²SCAN's orbitals, in the DFT code, 2 runs (65 atoms): 2,618 to 3,188 s each on 32 vCPUs (AMD EPYC).", "RPA+ single point on HSE06's orbitals, in the DFT code, 2 runs (65 atoms): 3,108 to 3,440 s each on 32 vCPUs (AMD EPYC)."]}